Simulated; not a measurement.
{"formula": "Ti4CSb2", "space_group": "Pbam", "property": "orbital make-up of the electronic states", "method": {"name": "r²SCAN, with Löwdin's projections of the states", "program": "our DFT code", "known_error": "In our tests on 61 crystals, our DFT code and VASP agreed within 0.05 eV on a centre and 1 point on a share nine times in ten, but another choice of orbitals often changes a share by 10 to 60% of itself, and typically moves a centre by 0.1 eV, or by 0.3 for an early metal's d and 0.7 for a metal's p."}, "notes": ["Our DFT code projects the states on free atoms' orbitals, made orthogonal by Löwdin's method, and our own script averages over energy, so counts and shares are approximate.", "A shell's centre is the mean energy of the middle 80% of its filled states, over all its element's atoms, and its marks are the means around their 10% and 90% points. Its count includes its share of the bonds, so a formally empty shell has one too.", "Energies are from the Fermi level, and states are counted down to −17 eV. A shell may have gaps between its marks, so its centre is a mean and needn't be a level. Weight in a distant band can pull a mark far out, and the centre too.", "Densities of states are of both spins, and are converged to about 5%, except beside narrow peaks and in dips. Those at the Fermi level are averaged over about 0.1 eV, so beside a steep edge they take in its tail.", "The rest of the states lies in shells that aren't named, such as most elements' outer s, or in no orbital, as between the atoms. Most metals' empty p shells aren't projected on, so their neighbours' counts and shares take in part of that weight.", "These states are calculated without spin–orbit coupling, which would split Sb 5p."], "structure": {"cell": {"a": 7.03, "b": 10.153, "c": 3.375}, "sites": [["Ti", "4g", 0.1273, 0.1822, 0], ["Ti", "4h", 0.1739, 0.9348, 0.5], ["C", "2a", 0, 0, 0], ["Sb", "4h", 0.0646, 0.6519, 0.5]], "relaxed_in": "r²SCAN", "starting_structure": "a calculated one from the Alexandria database"}, "values": {"filled_shells": {"Ti 3d": {"electrons_per_atom": 3.0, "centre_eV": -2.0, "lower_mark_eV": -5.6, "upper_mark_eV": -0.3}, "C 2p": {"electrons_per_atom": 3.4, "centre_eV": -3.69, "lower_mark_eV": -5.0, "upper_mark_eV": -2.9}, "Sb 5s": {"electrons_per_atom": 1.6, "centre_eV": -10.27, "lower_mark_eV": -11.5, "upper_mark_eV": -7.1}, "Sb 5p": {"electrons_per_atom": 3.7, "centre_eV": -3.69, "lower_mark_eV": -5.8, "upper_mark_eV": -1.6}}, "states_at_the_fermi_level_per_eV_per_atom": 0.68, "mean_states_per_eV_per_atom_in_ranges_from_the_fermi_level": {"−1.5 to 0 eV": 0.67, "−0.3 to 0 eV": 0.62, "0 to 0.3 eV": 0.79, "0 to 1.5 eV": 0.89}, "shares_at_the_fermi_level_percent": {"Ti 3d": 87, "Sb 5p": 5, "C 2p": 1, "Sb 5s": 1, "the rest": 7}, "states_at_the_fermi_level_per_eV_per_atom_of_its_element": {"Ti 3d": 1.05, "C 2p": 0.032, "Sb 5s": 0.013, "Sb 5p": 0.11}}, "ground_state": {"method": "r²SCAN", "program": "our DFT code", "energy_above_hull_meV_per_atom": 53, "magnetic_order": "none"}, "notes_on_the_results": {"notes": ["Within 1.5 eV of the Fermi level the density of states, per eV and atom and averaged over about 0.1 eV, is highest (1.31) at the upper end of that range. Within 1.5 eV of the Fermi level it is lowest (0.53) at the lower end of that range."]}, "run_times": {"this_property": ["Our DFT code, r²SCAN single point with density of states (14 atoms, 220 k-points, 1,330-point k-mesh for the density of states): 87 s on 16 vCPUs (Intel Xeon)."]}}